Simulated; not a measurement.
{"property": "XPS core-level shifts at a defect", "host": "zinc-blende BAs", "formula": "BAs", "space_group": "F-43m", "defect": "Be on a site of B next to Si on a site of B", "symbol": "Be_B–Si_B(0)", "charge": 0, "series": ["Core-level shifts of Be in zinc-blende BAs", "Core-level shifts of Si in zinc-blende BAs", "Core-level shifts of the host's atoms around a guest on a site of B next to Si on a site of B in zinc-blende BAs"], "method": "Every value is calculated by DFT, and not measured, in the plane-wave PAW program VASP 6.6.1. The cell has 216 sites, on a lattice from r²SCAN in our DFT code, with one mean-value k-point, a cutoff of 320 eV and the PAW files As_GW, B_GW, Be_GW and Si_GW. The start is the lowest state of this charge in an earlier search of many sites, shapes and spins, in r²SCAN and HSE06. Its relaxation is in the meta-GGA r²SCAN, as a closed shell. That state's bonds, charges and core levels are used to choose at most three atoms, within 5.5 Å of the defect. On that structure, r²SCAN, the screened hybrid HSE06 and the GGA PBEsol give each one's binding energy as the difference of two total energies (ΔSCF), without and with a whole core hole. Its electron leaves the cell, the valence electrons relax, and the atoms and the other core electrons are held. The hole has no spin, and there is no spin–orbit coupling. Such an energy holds a constant of the PAW file, so only its shift is given, from a reference in the same supercell. Our own code aligns each cell with the perfect one by its far atoms' core levels, and takes out the potential of a charged defect's images, as Kumagai and Oba's point charges (Phys. Rev. B 89, 195205) in the crystal's calculated static permittivity. The warm-ups start from neutral atoms' density, which in a charged cell draws a harmless warning from VASP's mixer (BRMIX).", "definitions": "A positive shift is to a higher binding energy. It's that between two peaks of one sample, with one Fermi level, in the limit of few defects. A defect that moves the Fermi level also moves all the peaks together, which isn't counted. A charged defect's own potential is counted, with no screening by free carriers or by a nearby defect of the other sign. The initial-state part is from the Kohn–Sham core level in the ground state, and the screening part is the rest, which is negative where the electrons screen the hole better than at the reference. The final state is the one that an SCF with a closed shell reached, and there are no satellites, widths or intensities. Few atoms lie beside a dilute defect, so a shift doesn't show that its peak could be seen. A small v is a vacancy.", "lab_check": "This method missed its lab check, whose mark was a mean miss of 25%. On 36 shifts of a host's atom with one or two known bonds changed, r²SCAN's mean miss was 0.63 eV, or 56% of the measured shifts' mean size (59% in HSE06 and 52% in PBEsol). Of the 34 that were measured at 0.3 eV or more, it gave 33 the right sign and 1 almost no shift, but it gave the smaller shift of Si–H in silicon the wrong sign. All are lines of O, C, Si, Ge or As, so no metal's line was checked, and none was measured at a lone defect in a bulk crystal. They are of the same bond at a surface, at an interface or in a film, where its strain, screening and charge differ. Our shift was too large in 13 of the 14 where our defect was charged (mostly O–H), and too small in 15 of the 22 where it was neutral. On 6 shifts between two forms of a guest, mostly in heavily doped or implanted samples, r²SCAN's mean miss was 2.55 eV (89%), with every sign right. Most of that miss is from two shifts in SiO₂ between forms of opposite charge, which it made about 2.5 times too large.", "known_error": "In our tests in r²SCAN, a cell about twice as large moved 35 shifts at 16 charged defects by a mean 0.02 eV (1.5% of their mean size) and at most 0.08, and 12 shifts at 6 neutral ones by a mean 0.04 eV (6%) and at most 0.15, at a deep defect in silicon. A cutoff of 600 eV with harder PAW files for the light elements moved 20 shifts by a mean 0.01 eV (0.7%). Like atoms' core levels in the perfect cells differ by up to 0.04 eV, and mostly by under 0.01, so a shift of under 0.1 eV means little. Searching 61 defects again, with three times the random moves, found a lower state at 7 of their 183 stable charges (4%).", "notes": ["With one k-point, atoms that should be alike beside a deep defect in silicon can differ in their places and shifts, and the most shifted of them is the one given. This host has shown the same error.", "For Be 1s, r²SCAN's initial-state shifts are rough, and so are its screening parts. The whole shifts aren't affected.", "In our tests on a few gas molecules, the frozen core of this PAW file for Si made Si 2p shifts about 10% larger than all-electron ΔSCF's in PySCF with bonds to F or Cl, and about 20% with bonds to O.", "This PAW file for As freezes the shallow 3d shell that holds the hole, which can put its shifts off, above all beside O or F. "], "lines": [{"line": "Be 1s", "atom": "Be1", "which": "the defect's own Be", "neighbours_in_r²SCAN": "4 As at 2.13 Å", "against": "the line of Be_B(-1) in the same crystal", "shift_eV": {"r²SCAN": 0.5, "HSE06": 0.51, "PBEsol": 0.49}, "agreement_between_methods": "The three methods agree on the sign. They span 0.02 eV, or 4% of their mean size.", "parts_in_r²SCAN_eV": {"initial_state": 0.5, "screening": 0.0}, "alignment_and_images_included_in_r²SCAN_eV": 0.34, "reference_sites_in_r²SCAN": [{"neighbours": "4 As at 2.13 to 2.14 Å"}]}, {"line": "Si 2p", "atom": "Si2", "which": "the defect's own Si", "neighbours_in_r²SCAN": "4 As at 2.26 to 2.29 Å", "against": "the line of Si_B(+1) in the same crystal", "shift_eV": {"r²SCAN": -0.43, "HSE06": -0.43, "PBEsol": -0.42}, "agreement_between_methods": "The three methods agree on the sign. They span 0.01 eV, or 2% of their mean size.", "parts_in_r²SCAN_eV": {"initial_state": -0.43, "screening": 0.0}, "alignment_and_images_included_in_r²SCAN_eV": -0.29, "reference_sites_in_r²SCAN": [{"neighbours": "4 As at 2.28 Å"}]}, {"line": "As 3d", "atom": "As4", "which": "the As whose bonds the defect changes most, or one of several such, which is on or near a site of its own, 2.1 Å from the nearest part of the defect", "neighbours_in_r²SCAN": "2 B at 2.04 Å, 1 Be at 2.13 Å and 1 Si at 2.26 Å", "against": "the line of As in the perfect crystal", "shift_eV": {"r²SCAN": -0.37, "HSE06": -0.36, "PBEsol": -0.34}, "agreement_between_methods": "The three methods agree on the sign. They span 0.03 eV, or 8% of their mean size.", "parts_in_r²SCAN_eV": {"initial_state": -0.38, "screening": 0.01}, "alignment_and_images_included_in_r²SCAN_eV": 0.04, "reference_sites_in_r²SCAN": [{"neighbours": "4 B at 2.07 Å"}]}], "structure_in_r²SCAN": {"shape": "One Be lies on a 4-fold site of B, with 4 As at 2.13 Å. One Si lies on a 4-fold site of B, with 4 As at 2.26 to 2.29 Å. Those two atoms are 3.42 Å apart.", "largest_force_eV_per_Å": 0.02, "triplet_above_the_closed_shell_at_this_structure_and_k_point_eV": 1.77, "nearest_and_most_shifted_atoms": {"columns": "atom, x, y and z (Å from the defect's middle), and initial-state shift (eV; As 3d, B 1s, Be 1s and Si 2p) from its own site in the perfect crystal, or for one of the defect's own atoms from its reference", "rows": ["Be1 -1.208 0.024 1.208 +0.50", "Si2 1.208 -0.024 -1.208 -0.43", "As3 -2.422 -1.234 2.422 -0.75", "As4 -0.073 -1.376 0.073 -0.38", "As5 0.066 1.237 2.415 -0.69", "As6 -2.415 1.237 -0.065 -0.69", "As7 2.538 -1.304 -2.537 +0.28", "As8 -0.097 1.314 -2.523 +0.28", "As9 2.523 1.314 0.097 +0.28", "B10 -1.157 2.413 3.583 -0.15", "B11 -3.583 2.412 1.157 -0.15", "B12 -3.590 -0.015 3.590 -0.20", "B13 -1.190 -2.409 3.586 -0.14", "B14 -3.586 -2.410 1.190 -0.14", "B15 1.238 0.019 3.588 -0.12", "B16 -3.588 0.019 -1.238 -0.12"]}, "references": {"Be_B(-1)": "One Be lies on a 4-fold site of B, with 4 As at 2.13 to 2.14 Å.", "Si_B(+1)": "One Si lies on a 4-fold site of B, with 4 As at 2.28 Å."}, "primitive_cell_Å": ["2.3922 -2.3922 0.0000", "-2.3922 0.0000 -2.3922", "2.3922 2.3922 0.0000"], "supercell_matrix": [[-3, 0, 3], [-3, 0, -3], [-3, -6, -3]], "nearest_image_Å": 14.4}, "run_times": ["r²SCAN relaxation in VASP, with core levels and a triplet's single point, 3 runs (216 atoms): 359 to 532 s each on 16 vCPUs (AMD EPYC, Intel Xeon).", "r²SCAN relaxation of the perfect cell in VASP, with core levels (216 atoms): 388 s on 16 vCPUs (AMD EPYC).", "r²SCAN single point in VASP, and its Bader charges in critic2 (216 atoms): 219 s on 16 vCPUs (Intel Xeon).", "r²SCAN single points without a core hole and with each, in VASP, from a semilocal warm-up, 4 runs (216 atoms): 298 to 786 s each on 16 vCPUs (AMD EPYC, Intel Xeon).", "HSE06 single point without a core hole, in VASP, from a semilocal warm-up, 4 runs (216 atoms): 724 to 863 s each on 16 vCPUs (AMD EPYC, Intel Xeon).", "HSE06 single point with a core hole, in VASP, from a semilocal warm-up, 6 runs (216 atoms): 546 to 1,173 s each on 16 vCPUs (AMD EPYC, Intel Xeon).", "PBEsol single points without a core hole and with each, in VASP, from a semilocal warm-up, 4 runs (216 atoms): 149 to 388 s each on 16 vCPUs (AMD EPYC, Intel Xeon).", "PBEsol single point without a core hole, in VASP, from a semilocal warm-up (216 atoms): 89 s on 16 vCPUs (AMD EPYC)."]}